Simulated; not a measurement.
{"conductor": "Rh (fcc)", "boundary": "Σ5 (310)[001] symmetric tilt boundary", "disorientation_deg": 36.9, "guest": "Ag", "series": ["The resistance that guests add to the Σ5 (310)[001] symmetric tilt boundary of Rh (fcc)", "The resistance that Ag adds to conductors' grain boundaries"], "method": "Landauer transmission at zero bias between two semi-infinite perfect crystals, from plane-wave PAW DFT in our DFT code, in r²SCAN, PBEsol and LAK (the meta-GGA of Lebeda, Aschebrock and Kümmel), all on one structure. The junction's potential comes from a slab of 80 atoms, with about 15 Å or more of each crystal, k-points that span 38 Å or more, a Gaussian smearing of 0.1 eV and no search for lower electronic states. Each crystal's potential comes from a bulk run of its own. The plane waves fade out smoothly around 450 eV in r²SCAN, 360 eV in PBEsol and 570 eV in LAK. The conductance per area, G, is averaged over the electrons' energies at 300 K, with the atoms at rest, and is summed over 331 inequivalent k-points in r²SCAN, which the program refined. With G₁ and G₂ the perfect crystals' ballistic conductances, the specific resistance is 1/G − (1/G₁ + 1/G₂)/2, a formula that takes the arriving electrons' directions to be randomised. 1 fΩ m² is 10⁻¹⁵ Ω m². Those sizes and methods are of the cell with 4.38 guests per nm². The clean boundary has the same cutoffs, in its own repeat.", "structure_found_by": "The clean boundary is flat, ordered and at 0 K. 3,467 trials on interatomic potentials, ranked by the learned potential PET-MAD, proposed its forms. r²SCAN relaxed the best in a periodic bicrystal, whose boundaries are about 12 Å apart, and this is the lowest that ended soundly, or the simplest that ties with it. It was then set between two perfect crystals at r²SCAN's lattice, which were held at the offset of that bicrystal's grains, and r²SCAN relaxed the 18 Å between them again, in a slab with about 7 Å or more of each. At 1.09 guests per nm², a learned potential proposed the guest's sites, r²SCAN relaxed 6 of them, and the lowest sound one was taken. Each denser cell starts from that site in a smaller repeat, with no new search, so it needn't be the lowest form at its coverage, and whether it would form wasn't calculated. Every cell was relaxed as a bicrystal with guests at one of its two boundaries, whose grains could part and slide, and then between perfect crystals as the clean one was. The guests are an ordered array, and not a random one. The dilute guest had no moment over 0.1 μB, so no cell has spin.", "tests": "On 15 ordered grain boundaries in 11 conductors, 25 Å of each crystal in the slab changed the resistance by at most 0.5%. Relaxing a region about 10 Å thicker around each of those boundaries changed its resistance by at most 2%. As a second code, SIESTA with TBtrans repeated 200 of our smaller ordered boundaries in PBEsol, on the same structures and by the same formula. Of those, 95 had a guest, and 183 were drawn at random. It gave no result on 2 more. Our DFT code's whole resistance differed from SIESTA's by a median 1.3%, and by at most 20%. In seven null tests, in which the guest was the host's own atom in a shaken supercell, the resistance came within 1.5% of the clean boundary's, and our margin for a real change is twice that. Without the refined run, what the guests add in the main method moved by a median 0.2% of the clean boundary's resistance, and by at most 3%, in 51 cells of 19 cases. A null test at copper's coherent twin was then 3.6% off, so without that run the margin is 7% at a boundary that reflects under a tenth.", "lab_check": "We found no usable measurement of what a known amount of an impurity adds to a boundary's resistance. On elemental metals' clean boundaries this method missed its lab check, as in earlier studies, since real polycrystals resisted up to several times as much.", "the_dilute_site": {"about": "In r²SCAN, PBEsol and RPBE, on r²SCAN's structures, scaled to each method's lattice, at a fixed length and at 0 K. A negative energy favours the boundary over the guest's lowest site in the bulk. In 20 tests, twice the area moved such an energy by about 0.04 eV on average (3 to 6% of the mean size), and by 0.2 eV at most. The lab check above isn't of these energies.", "sort": "in place of Rh", "distance_from_the_boundary's_plane_A": 0.79, "segregation_energy_eV": {"r²SCAN": -0.75, "PBEsol": -0.72, "RPBE": -0.71}}, "by_coverage": [{"guests_per_nm2": 1.09, "guests'_spacing_along_their_rows_and_between_those_A": [9.7, 9.5], "doubts": ["Some of these results are doubtful; see the notes after them."], "results": {"r²SCAN": {"specific_resistance_fOhm_m2": 0.516, "conductance_per_fOhm_m2": 1.065, "perfect_crystal's_ballistic_conductance_per_fOhm_m2": 2.36, "percent_of_channels_reflected": 54.9, "program's_estimate_of_the_k_sum's_error_in_the_conductance_percent": 0.9}, "PBEsol": {"specific_resistance_fOhm_m2": 0.528, "conductance_per_fOhm_m2": 1.049, "perfect_crystal's_ballistic_conductance_per_fOhm_m2": 2.35, "percent_of_channels_reflected": 55.4, "program's_estimate_of_the_k_sum's_error_in_the_conductance_percent": 1.0}, "LAK": {"specific_resistance_fOhm_m2": 0.501, "conductance_per_fOhm_m2": 1.085, "perfect_crystal's_ballistic_conductance_per_fOhm_m2": 2.38, "percent_of_channels_reflected": 54.4, "program's_estimate_of_the_k_sum's_error_in_the_conductance_percent": 0.8}}, "clean_boundary's_specific_resistance_fOhm_m2": {"r²SCAN": 0.525, "PBEsol": 0.543, "LAK": 0.502}, "added_resistance_fOhm_m2": {"r²SCAN": -0.009, "PBEsol": -0.015, "LAK": -0.001}, "added_as_percent_of_the_clean": {"r²SCAN": -2, "PBEsol": -3, "LAK": 0}, "agreement": "The change is within our margin of 3% in every method.", "in_r²SCAN": {"guest's_neighbours_within_1.25_times_its_shortest_bonds_A": {"Rh": [2.75, 2.75, 2.76, 2.76, 2.85, 2.85, 2.95, 2.97, 2.97, 3.04, 3.07, 3.19, 3.19, 3.21]}, "widening_over_the_clean_boundary_A": 0.02, "grains'_slide_from_the_start_A": 0.28, "largest_change_in_a_distance_under_3.5_A_from_the_start_A": 0.22, "guest's_Bader_charge_e": 0.13}, "notes_on_the_results": {"doubts": ["In r²SCAN and PBEsol and LAK this cell or the clean one lacks the second, refined self-consistent run, so their difference is less sure.", "In the transmission's longer slab r²SCAN leaves a force of 0.12 eV/Å on a relaxed atom."]}}, {"guests_per_nm2": 4.38, "guests'_spacing_along_their_rows_and_between_those_A": [3.8, 6.0], "doubts": ["Some of these results are doubtful; see the notes after them."], "results": {"r²SCAN": {"specific_resistance_fOhm_m2": 0.592, "conductance_per_fOhm_m2": 0.9858, "perfect_crystal's_ballistic_conductance_per_fOhm_m2": 2.37, "percent_of_channels_reflected": 58.4, "program's_estimate_of_the_k_sum's_error_in_the_conductance_percent": 0.8}, "PBEsol": {"specific_resistance_fOhm_m2": 0.607, "conductance_per_fOhm_m2": 0.9682, "perfect_crystal's_ballistic_conductance_per_fOhm_m2": 2.35, "percent_of_channels_reflected": 58.8, "program's_estimate_of_the_k_sum's_error_in_the_conductance_percent": 0.8}, "LAK": {"specific_resistance_fOhm_m2": 0.573, "conductance_per_fOhm_m2": 1.007, "perfect_crystal's_ballistic_conductance_per_fOhm_m2": 2.38, "percent_of_channels_reflected": 57.7, "program's_estimate_of_the_k_sum's_error_in_the_conductance_percent": 0.9}}, "clean_boundary's_specific_resistance_fOhm_m2": {"r²SCAN": 0.525, "PBEsol": 0.543, "LAK": 0.502}, "added_resistance_fOhm_m2": {"r²SCAN": 0.067, "PBEsol": 0.064, "LAK": 0.071}, "added_as_percent_of_the_clean": {"r²SCAN": 13, "PBEsol": 12, "LAK": 14}, "agreement": "All 3 methods with a value have it raise the resistance, by 12% to 14%.", "in_r²SCAN": {"guest's_neighbours_within_1.25_times_its_shortest_bonds_A": {"Rh": [2.73, 2.73, 2.81, 2.81, 2.81, 2.81, 3.07, 3.08, 3.08, 3.08, 3.08, 3.08, 3.1, 3.1]}, "widening_over_the_clean_boundary_A": 0.06, "grains'_slide_from_the_start_A": 0.6, "largest_change_in_a_distance_under_3.5_A_from_the_start_A": 0.38, "guest's_Bader_charge_e": 0.12}, "notes_on_the_results": {"doubts": ["From its start at the searched site the grains slid by 0.6 Å, and neighbours' distances changed by up to 0.4 Å. So the boundary has changed its form, and the added resistance includes that.", "In r²SCAN and PBEsol and LAK this cell or the clean one lacks the second, refined self-consistent run, so their difference is less sure.", "In the transmission's longer slab r²SCAN leaves a force of 0.12 eV/Å on a relaxed atom."]}}], "the_boundary": {"about": "In r²SCAN, for the clean boundary in the periodic bicrystal. A bond joins atoms within 3.24 Å. An atom is disturbed if its neighbours lie, as a root mean square, over a tenth of the shortest bond from their places in either grain.", "lattice_constants_A": [3.801, 3.801, 3.801], "energy_J_m2": 1.458, "excess_volume_A3_per_A2": 0.35, "repeat's_area_A2": 22.8, "the_boundary's_plane_is": "a glide plane", "disturbed_atoms_per_nm2": 35.0, "net_bonds_missing_per_nm2": 26.3, "shortest_distances_A": {"bicrystal": {"Rh–Rh": 2.45}, "bulk": {"Rh–Rh": 2.69}}}, "structure_at_4.38_guests_per_nm2": {"guest's_place_among_the_atoms_between_counted_from_0": 13, "repeat_in_the_plane_A": [[3.8006, 0.0, 0.0], [0.0, 6.0093, 0.0]], "lower_crystal": {"fills_the_heights_below_A": 2.572, "vectors_A": [[-3.8006, 0.0, 0.0], [0.0, -6.0093, 0.0], [1.9003, -1.8028, 0.6009]], "atoms_A": [["Rh", -0.002, 4.496, 5.877]]}, "atoms_between_A": [["Rh", 1.899, 1.491, 2.88], ["Rh", -0.002, 5.697, 3.475], ["Rh", 1.899, 3.898, 4.075], ["Rh", -0.002, 2.088, 4.673], ["Rh", 1.899, 0.298, 5.28], ["Rh", -0.002, 4.489, 5.864], ["Rh", 1.899, 2.695, 6.486], ["Rh", -0.002, 0.903, 7.09], ["Rh", 1.899, 5.105, 7.65], ["Rh", -0.002, 3.285, 8.288], ["Rh", 1.899, 1.46, 8.894], ["Rh", -0.002, 5.674, 9.471], ["Rh", 1.899, 3.883, 9.977], ["Ag", -0.002, 2.209, 11.193], ["Rh", 1.899, 0.244, 11.196], ["Rh", 1.899, 3.877, 12.417], ["Rh", -0.002, 5.673, 12.919], ["Rh", 1.899, 1.458, 13.497], ["Rh", -0.002, 3.283, 14.105], ["Rh", 1.899, 5.103, 14.741], ["Rh", -0.002, 0.901, 15.302], ["Rh", 1.899, 2.693, 15.906], ["Rh", -0.002, 4.488, 16.525], ["Rh", 1.899, 0.296, 17.113], ["Rh", -0.002, 2.084, 17.718], ["Rh", 1.899, 3.893, 18.316], ["Rh", -0.002, 5.694, 18.917], ["Rh", 1.899, 1.492, 19.52], ["Rh", -0.002, 3.292, 20.12], ["Rh", 1.899, 5.095, 20.711]], "upper_crystal": {"fills_the_heights_above_A": 21.021, "vectors_A": [[3.8006, 0.0, 0.0], [0.0, 6.0093, 0.0], [-1.9003, 1.8028, 0.6009]], "atoms_A": [["Rh", -0.002, 2.094, 17.716]]}}, "run_times": ["r²SCAN relaxation between two leads, in our DFT code (54 atoms): 8 s on one H200.", "r²SCAN relaxation of a bicrystal and its third vector, in our DFT code (152 atoms): 19 s on one H100.", "r²SCAN relaxation of a bicrystal and its third vector, in our DFT code (152 atoms): 262 s on 32 vCPUs (Intel Xeon).", "r²SCAN relaxation between two leads, in our DFT code, 2 runs (54 to 216 atoms): 53 to 517 s each on 32 vCPUs (AMD EPYC, AMD EPYC 9755).", "r²SCAN transmission in our DFT code, 3 runs (80 to 320 atoms): 40 to 262 s each on one H100.", "PBEsol transmission in our DFT code, 2 runs (80 to 320 atoms): 41 to 194 s each on one H100.", "LAK transmission in our DFT code, 3 runs (80 to 320 atoms): 40 to 222 s each on one H100.", "PBEsol transmission in our DFT code (80 atoms): 312 s on 32 vCPUs (AMD EPYC).", "r²SCAN relaxation of a bicrystal and its third vector, in our DFT code, 2 runs (38 atoms): 18 to 107 s each on 16 vCPUs (AMD EPYC, AMD EPYC 9755)."]}